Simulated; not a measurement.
{"formula": "Ho4Te3S4", "space_group": "C2/m", "property": "orbital make-up of the electronic states", "method": {"name": "r²SCAN+rVV10, with Löwdin's projections of the states", "program": "our DFT code", "known_error": "In our tests on 61 crystals, our DFT code and VASP agreed within 0.05 eV on a centre and 1 point on a share nine times in ten, but another choice of orbitals often changes a share by 10 to 60% of itself, and typically moves a centre by 0.1 eV, or by 0.3 for an early metal's d and 0.7 for a metal's p."}, "notes": ["Our DFT code projects the states on free atoms' orbitals, made orthogonal by Löwdin's method, and our own script averages over energy, so counts and shares are approximate.", "A shell's centre is the mean energy of the middle 80% of its filled states, over all its element's atoms, and its marks are the means around their 10% and 90% points. Its count includes its share of the bonds, so a formally empty shell has one too.", "Energies are from the valence-band top, and states are counted down to −17 eV. A shell may have gaps between its marks, so its centre is a mean and needn't be a level. Weight in a distant band can pull a mark far out, and the centre too.", "The shares of the highest filled and the lowest empty state are means over any states that are degenerate with them. Those within 0.3 eV can differ, since a flatter band nearby can outweigh that state.", "The rest of the states lies in shells that aren't named, such as most elements' outer s, or in no orbital, as between the atoms. Most metals' empty p shells aren't projected on, so their neighbours' counts and shares take in part of that weight.", "The d shell of Ho is wide enough to take in part of the neighbours' states, so its weight in the filled states can be too high.", "These states are calculated without spin–orbit coupling, which would split Te 5p.", "The remaining notes are on the crystal's structure and ground state.", "Ho is calculated as trivalent, with its 4f electrons held in the core, so their moment and levels are left out. Its PAW file is pslibrary's, regenerated with an added f projector that was set by agreement with VASP.", "The gap in r²SCAN+rVV10 is typically 20 to 30% too narrow, by our tests.", "The ground state's values with spin–orbit coupling are our DFT code's without it, plus the changes that VASP finds in r²SCAN, since our DFT code can't add it with our PAW files that hold 4f electrons in the core."], "values": {"filled_shells": {"Ho 5d": {"electrons_per_atom": 1.9, "centre_eV": null, "lower_mark_eV": null, "upper_mark_eV": -0.9}, "Te 5s": {"electrons_per_atom": 1.8, "centre_eV": -10.29, "lower_mark_eV": -11.7, "upper_mark_eV": -7.8}, "Te 5p": {"electrons_per_atom": 4.4, "centre_eV": -1.86, "lower_mark_eV": -3.7, "upper_mark_eV": -0.3}, "S 3p": {"electrons_per_atom": 4.7, "centre_eV": -2.38, "lower_mark_eV": -3.8, "upper_mark_eV": -0.9}}, "shares_within_0.3_eV_of_the_valence_band_top_percent": {"Te 5p": 72, "S 3p": 15, "Ho 5d": 11, "Te 5s": 1, "the rest": 2}, "shares_within_0.3_eV_of_the_conduction_band_bottom_percent": {"Te 5p": 75, "Ho 5d": 17, "Te 5s": 1, "S 3p": 1, "the rest": 6}, "shares_of_the_highest_filled_state_percent": {"Te 5p": 81, "S 3p": 9, "Ho 5d": 7, "Te 5s": 1, "the rest": 2}, "shares_of_the_lowest_empty_state_percent": {"Te 5p": 70, "Ho 5d": 22, "Te 5s": 1, "S 3p": 1, "the rest": 7}}, "structure": {"cell": {"a": 6.662, "b": 13.713, "c": 6.65, "beta": 103.32}, "sites": [["Ho", "8j", 0.2392, 0.3392, 0.7439], ["Te", "2a", 0, 0, 0], ["Te", "4i", 0.3668, 0, 0.6353], ["S", "4g", 0, 0.2827, 0], ["S", "4h", 0, 0.2111, 0.5]], "relaxed_in": "r²SCAN+rVV10", "starting_structure": "a calculated one, made by putting other elements into a structure from the Materials Project or the Crystallography Open Database and relaxing it with the learned potential PET-OMat"}, "ground_state": {"method": "r²SCAN+rVV10", "program": "our DFT code", "energy_above_hull_meV_per_atom": 0, "magnetic_order_without_4f_moments": "none"}, "notes_on_the_results": {"notes": ["Part of Ho 5d lies far down, among the s bands, which pull its lower mark down to −11.3 eV, and can pull its centre too, which comes out at −3.36 eV, so neither is given as a value."]}, "run_times": {"this_property": ["Our DFT code, r²SCAN+rVV10 single point with density of states (11 atoms, 100 k-points, 900-point k-mesh for the density of states): 23 s on 16 vCPUs (AMD EPYC)."]}}